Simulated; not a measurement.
{"property": "capture of carriers at a defect's level", "host": "wurtzite GaN", "formula": "GaN", "space_group": "P6_3mc", "defect": "Si on a site of N", "symbol": "Si_N", "level": "(+2/+1)", "method": "Every value is calculated by DFT, and not measured, in our plane-wave PAW DFT code. Each is under its method's name: the screened hybrid HSE06; DD-r²SCAN, which is r²SCAN with a share of 1/ε∞ = 0.184 of unscreened exact exchange; the middle-range hybrid HISS; or plain r²SCAN, whose gap is too narrow. The cell has 156 sites, on r²SCAN's lattice, with one mean-value k-point and smooth cutoffs centred on 480 eV (HSE06 and HISS) and 510 eV (DD-r²SCAN and r²SCAN). Each charge's start came from a search of many sites, shapes and spins in r²SCAN and HSE06. HSE06 relaxed those starts. To find two states that a downhill path joins, one charge's structure is then given the other charge and relaxed. Each method relaxed both states at those spins, and followed each along the line through the minima, with closed shells kept unpolarised. Lower electronic states were searched for at both minima's structures, and not at the other points. The points take a looser SCF tolerance than the default, which moved a test's energy by under 0.2 meV. Where the carrier leaves its orbital on the defect, the difference of the two curves is extended as a straight line. Levels have Kumagai and Oba's correction (Phys. Rev. B 89, 195205), and count from that method's own band edges. The ions beyond the cell are added, as a second vibration that a point charge displaces, to the relaxation energies, Huang–Rhys factors, light, barriers and cross-sections. Cross-sections follow Alkauskas, Yan and Van de Walle (Phys. Rev. B 90, 075202), on each method's anharmonic curves. All take HSE06's electron–phonon coupling with the bands within 26 meV of the edge, uncorrected for the cell's charge, and a point charge's Sommerfeld factor at HSE06's harmonic mean mass. That analysis is by our own code. There is no spin–orbit coupling, dispersion term, vibrational entropy or narrowing of the gap by vibrations.", "lab_check": {"result": "This kind missed most of the marks that were set before it was compared with measurements. Only its levels passed. The figures are HSE06's, mostly for Si, Ge and GaN, and no gate oxide or silicon nitride was checked.", "levels": "Passed in HSE06 and DD-r²SCAN, and missed in the other two. 55 of 57 were found, and missed by 0.13 eV on average (10% of the gap), and by up to 0.67. DD-r²SCAN's missed by 0.13, HISS's by 0.18 and r²SCAN's by 0.28. Differences within a host missed by 0.14 eV, which is 90% of their mean size, though those over 0.2 eV had the right sign in 93% of pairs. The only three in oxides (Ga₂O₃ and ZnO) were all about 0.4 eV too shallow (34 to 71% of their depth). HSE06's gaps of GaN and AlN are 8% too narrow, and the other hybrids' 5 to 16% too wide. Oxides' gaps may be further off.", "relaxation_energies": "Missed. 20 were too large by 0.17 eV on average (53% of the measured mean), as an offset and not a factor, and the other hybrids' were larger still. In GaN about 0.07 eV of that comes from how the measured ones are defined. Changes within a host were good to 28%, and those over 0.1 eV had the right sign in 96% of pairs. Ten phonon energies were 37% too low, largely as they leave out the ions beyond the cell.", "light": "Missed. All 16 energies were too low, by 0.45 eV on average (17%; DD-r²SCAN's missed by 12% and HISS's by 11%) and by up to 1.3 in ZnO, though changes over 0.2 eV within a host all had the right sign. Ten widths in GaN were within 11% on average, but their order was unreliable.", "cross_sections": "Missed badly. 30 of 44 got a value. The 16 that release under three times their relaxation energy were off by a median factor of 10, and by up to 10⁵. The other 14 were off by a median factor of about 6,000, and by up to 10¹⁰ or more, nearly all too low, as were all 7 at attractive centres.", "barriers": "Missed. The cross-sections' own had a value for only 11, which missed by 0.02 eV on average, or as much as their size. Of the 16 classical barriers on the curves, 8 were under 0.1 eV, and the rest were 0.12 to 2.3 eV. So a high barrier or a small cross-section here doesn't show that the real capture is slow."}, "known_error": "A random sample, of 69 levels of 25 defects, was repeated in HSE06 in a cell about twice as large, at one k-point. In gaps over 2 eV the levels moved by 0.3% of the gap on average, the relaxation energies by 1.5% of their mean and the barriers by 5% of theirs. In narrower gaps those were 1.3%, 7% and 27%, the last mostly in a few cases. Cross-sections typically moved under twofold, but at worst by over 10⁵ (in Ge). By the later, fuller set of those repeats, about one in nine distances between the minima, and one in seven Huang–Rhys factors, moved by 10% or more. Searching 26 crossings in all coordinates changed their barriers by about 20% of their mean, and lowered 5 by over 0.1 eV. In a small cell, VASP's HSE06 repeated 172 sums of the two relaxation energies to 0.3% of their mean in the wider gaps, and to 0.5% in the narrower. In one more it ended in another electronic state, and was 55% higher. A barrier that rests on an extended curve is rough. Searching 47 defects again, with three times the random moves, found a state that was over 0.1 eV lower at 5 of their 154 stable charges (3%), all in oxides.", "definitions": "Q is the mass-weighted distance along the straight line from the higher charge's minimum (x = 0) to the lower's (x = 1). A charge's relaxation energy is its energy at the other's structure above its own minimum. Its phonon energy is from the cell's curvature along Q about that minimum, and its Huang–Rhys factor counts the phonons in its relaxation. A barrier on the curves is the least classical energy at which the two states meet, with the carrier at its band's edge. Tunnelling or a crossing off the line can make a real activation energy far lower, and a repulsive centre's field adds to it. Marcus's is (released − λ)²/4λ, for the mean relaxation energy λ, where the two are within twofold. A capture is inverted if it releases more than the final charge's relaxation energy. Light's energies are vertical ones, between the level and that band's edge. They're given where they lie in the gap and both charges keep the carrier on the defect, and don't show that it glows. A width is at half height, for a Gaussian. It takes one vibration along the line for all those in the cell, and so is narrower than they would give wherever soft and stiff ones both take part. A cross-section is for direct capture by many phonons alone, into one final structure, and is the coefficient over √(3kT/m), with the density-of-states mass. It leaves out capture through excited or hydrogen-like states, other vibrations, Auger capture and light, so a real one can be far larger. The carrier is taken to be in its band, though many oxides trap holes by themselves. A host's atom between the sites, with an empty site beside it, has sometimes just swung aside by about 1 Å, with its bonds whole. A small v is a vacancy.", "notes_with_values_in_HSE06_unless_they_name_another_method": ["Some of these results are doubtful; see the notes after them."], "band_gap_eV": {"HSE06": 3.21, "DD-r²SCAN": 3.69, "HISS": 4.06, "r²SCAN": 2.36}, "level_above_valence_band_eV": {"HSE06": 0.42, "DD-r²SCAN": 0.66, "HISS": 0.66, "r²SCAN": 0.05}, "distance_between_the_minima_u½Å": {"HSE06": 1.73, "DD-r²SCAN": 1.75, "HISS": 1.83, "r²SCAN": 1.51}, "longest_move_of_an_atom_Å": {"HSE06": 0.14, "DD-r²SCAN": 0.14, "HISS": 0.15, "r²SCAN": 0.11}, "part_of_each_relaxation_energy_from_ions_beyond_the_cell_eV": 0.14, "states": [{"charge": 2, "net_spin_μB": 1, "structure_in_HSE06": "One Si lies on a 4-fold site of N, with 4 Ga at 2.36 to 2.38 Å.", "relaxation_energy_eV": {"HSE06": 0.43, "DD-r²SCAN": 0.46, "HISS": 0.5, "r²SCAN": 0.35}, "phonon_energy_meV": {"HSE06": 30, "DD-r²SCAN": 30, "HISS": 31, "r²SCAN": 29}, "Huang_Rhys_factor": {"HSE06": 11.0, "DD-r²SCAN": 12.0, "HISS": 13.0, "r²SCAN": 8.7}}, {"charge": 1, "net_spin_μB": 2, "structure_in_HSE06": "One Si lies on a 4-fold site of N, with 4 Ga at 2.24 to 2.33 Å.", "relaxation_energy_eV": {"HSE06": 0.54, "DD-r²SCAN": 0.56, "HISS": 0.63, "r²SCAN": 0.43}, "phonon_energy_meV": {"HSE06": 36, "DD-r²SCAN": 37, "HISS": 38, "r²SCAN": 36}, "Huang_Rhys_factor": {"HSE06": 13.0, "DD-r²SCAN": 13.0, "HISS": 15.0, "r²SCAN": 9.6}}], "electron_capture": {"reaction": "Si_N(+2) + e⁻ → Si_N(+1)", "centre": "attractive", "energy_released_eV": {"HSE06": 2.79, "DD-r²SCAN": 3.03, "HISS": 3.39, "r²SCAN": 2.32}, "barrier_rests_on_an_extended_curve_in": "HSE06, DD-r²SCAN, HISS and r²SCAN", "barrier_on_the_curves_eV": {"HSE06": "over 2.5", "DD-r²SCAN": "over 2.5"}, "Marcus's_barrier_eV": {"HSE06": "over 2.5", "DD-r²SCAN": "over 2.5", "HISS": "over 2.5", "r²SCAN": 2.38}, "emitted_light_eV": {"HSE06": 2.25, "DD-r²SCAN": 2.47, "HISS": 2.76, "r²SCAN": 1.89}, "its_width_at_0_K_eV": {"HSE06": 0.32, "DD-r²SCAN": 0.32}, "absorbed_light_that_frees_the_carrier_eV": {"DD-r²SCAN": 3.49, "HISS": 3.9}, "doubts_on_the_cross_section": "In HSE06 the capture releases over three times its relaxation energy, where one vibration gives far too little, and other routes usually take over. The coupling along the line is very weak, as it is where symmetry forbids it, so other vibrations, or a band just past the edge, may carry the capture. An attractive centre often captures much faster through its hydrogen-like states.", "direct_multiphonon_cross_section_at_300_K_cm²": {"HSE06": "under 1e-24", "DD-r²SCAN": "under 1e-24", "HISS": "under 1e-24", "r²SCAN": "under 1e-24"}, "in_HSE06": {"coupling_eV_per_u½Å": 0.0038, "coupling_taken_at": "Si_N(+2)", "Sommerfeld_factor_at_300_K": 15.0}}, "hole_capture": {"reaction": "Si_N(+1) + h⁺ → Si_N(+2)", "centre": "repulsive", "energy_released_eV": {"HSE06": 0.42, "DD-r²SCAN": 0.66, "HISS": 0.66, "r²SCAN": 0.05}, "barrier_rests_on_an_extended_curve_in": "HSE06, DD-r²SCAN and HISS", "barrier_on_the_curves_eV": {"HSE06": 0.0, "DD-r²SCAN": 0.01, "HISS": 0.0, "r²SCAN": 0.08}, "Marcus's_barrier_eV": {"HSE06": 0.0, "DD-r²SCAN": 0.01, "HISS": 0.0, "r²SCAN": 0.08}, "emitted_light_eV": {"DD-r²SCAN": 0.2, "HISS": 0.16}, "absorbed_light_that_frees_the_carrier_eV": {"HSE06": 0.96, "DD-r²SCAN": 1.22, "HISS": 1.3, "r²SCAN": 0.48}, "doubts_on_the_cross_section": "The coupling along the line is very weak, as it is where symmetry forbids it, so other vibrations, or a band just past the edge, may carry the capture.", "direct_multiphonon_cross_section_at_300_K_cm²": {"HSE06": 1.7e-19, "DD-r²SCAN": 1.7e-19, "HISS": 2e-19, "r²SCAN": 7.7e-21}, "its_range_among_the_hybrids_in_decades": 0.1, "in_HSE06": {"coupling_eV_per_u½Å": 0.0018, "coupling_taken_at": "Si_N(+2)", "Sommerfeld_factor_at_300_K": 0.0056, "coefficient_at_300_K_cm³_per_s": 1.7e-12, "cross_section_cm²": {"150 K": 4.2e-20, "450 K": 2.9e-19}, "its_activation_energy_near_300_K_eV": 0.04}}, "agreement_between_methods": {"the_level_lies": {"in the gap's lower half": "HSE06, DD-r²SCAN, HISS and r²SCAN"}, "the_lower_barrier_on_the_curves_is": {"the hole's": "HSE06, DD-r²SCAN, HISS and r²SCAN"}, "the_electron's_capture_is": {"inverted": "HSE06, DD-r²SCAN, HISS and r²SCAN"}, "the_hole's_capture_is": {"not inverted": "HSE06 and r²SCAN", "inverted": "DD-r²SCAN and HISS"}, "range_of_λ_among_the_hybrids_as_percent_of_its_mean": 16}, "atoms_in_HSE06": {"orbital_that_takes_the_carrier": "By Löwdin's projections at x = 0.5 and one k-point, which can make like atoms differ, it has 41% on Si1 (mostly p), 10% on Ga4 (mostly p), 7% on N1 (mostly p), 7% on N2 (mostly p) and 7% on N3 (mostly p), and 7% on the half of the atoms that is furthest from the defect.", "bonds_and_near_distances_that_change_most_Å_from_+2_to_+1": ["Ga4–Si1 2.377 → 2.236", "Ga7–N3 1.975 → 1.930", "Ga6–N2 1.975 → 1.930", "Ga5–N1 1.975 → 1.930", "N1–Ga4 1.902 → 1.940", "Ga4–N3 1.903 → 1.939"], "columns": "atom | place at x = 0, in Å from the defect's middle | move to x = 1, in Å | moments at x = 0 and 1, in μB | Bader charges likewise", "nearest_atoms": ["Si1 | 0.00 0.00 0.00 | 0.00 0.00 0.00 | 0.36 0.70 | -0.18 -0.37", "Ga3 | -0.01 -2.20 0.85 | 0.00 0.05 0.03 | 0.11 0.15 | 1.44 1.41", "Ga4 | 0.00 0.00 -2.38 | 0.00 0.00 0.14 | -0.10 0.03 | 1.47 1.38", "N1 | 1.64 0.94 -2.58 | 0.01 0.00 -0.05 | -0.06 0.01 | -1.65 -1.68", "N2 | 0.00 -1.89 -2.58 | 0.00 -0.01 -0.05 | -0.06 0.01 | -1.65 -1.68", "N3 | -1.64 0.94 -2.58 | -0.01 0.00 -0.05 | -0.06 0.01 | -1.65 -1.68", "N4 | -1.62 2.81 0.08 | 0.00 -0.02 0.00 | 0.08 0.07 | -1.65 -1.65", "N5 | -3.25 0.00 0.07 | 0.01 0.01 0.00 | 0.08 0.07 | -1.65 -1.65", "N6 | -1.63 0.94 2.73 | -0.01 0.01 0.04 | 0.00 0.03 | -1.65 -1.67", "Ga5 | 1.64 0.94 -4.55 | -0.01 -0.01 0.00 | -0.01 0.00 | 1.69 1.69", "Ga6 | 0.00 -1.89 -4.56 | 0.00 0.02 0.00 | -0.01 0.00 | 1.69 1.69", "Ga7 | -1.64 0.94 -4.56 | 0.01 -0.01 0.00 | -0.01 0.00 | 1.69 1.69"]}, "curves_in_HSE06": {"columns": "x | Q in u½Å | the cell's energy in eV above its own minimum, of Si_N(+2) | of Si_N(+1). Brackets mark a point that the curve leaves out, as one charge's electrons are changing their state there or before it, and a dash one that wasn't obtained.", "points": ["-3.42 | -5.90 | 2.631 | –", "-2.56 | -4.42 | 1.480 | –", "-1.41 | -2.43 | 0.480 | (1.514)", "-0.65 | -1.13 | 0.132 | 0.772", "0.00 | 0.00 | 0.000 | 0.395", "0.25 | 0.43 | 0.020 | 0.240", "0.50 | 0.86 | 0.083 | 0.109", "0.75 | 1.30 | (0.164) | 0.028", "1.00 | 1.73 | (0.286) | 0.000", "1.56 | 2.70 | (0.702) | 0.151", "2.11 | 3.65 | (1.306) | 0.616", "2.65 | 4.58 | – | 1.416", "3.20 | 5.53 | – | 2.618"]}, "host_crystal": {"primitive_cell_Å": ["3.1839 0.0000 0.0000", "-1.5920 2.7574 0.0000", "0.0000 0.0000 5.1846"], "supercell_matrix": [[3, -1, 1], [-2, -3, 2], [1, -2, -2]], "nearest_image_Å": 12.6, "means_over_directions_in_r²SCAN": {"optical_permittivity": 5.43, "static_permittivity": 9.95, "mean_longitudinal_optical_phonon_meV": 91}, "masses_of_one_band_and_valley_in_HSE06": {"electron": {"density_of_states": 0.2, "harmonic_mean": 0.2}, "hole": {"density_of_states": 1.4, "harmonic_mean": 0.51}}}, "notes_on_the_results": {"notes_with_values_in_HSE06_unless_they_name_another_method": ["This Si_N(+2) lies 0.46 eV above the lowest that was found at that charge, and so is metastable. The level between the two charges' lowest states is at 0.89 eV from the valence band's edge.", "Si_N(+2) is never the lowest charge (a negative U), by at least 0.36 eV: +5 and 0 are equal at 1.23 eV from the valence band's edge.", "The search for starts, in HSE06 or r²SCAN, met a state well under its own lowest Si_N(+2), at this charge or another, in which the host had rearranged further or another defect had formed. That state wasn't taken as a start.", "Si_N(+1) is never the lowest charge (a negative U), by at least 0.02 eV: +5 and 0 are equal at 1.23 eV from the valence band's edge.", "The search for starts, in HSE06 or r²SCAN, met a state well under its own lowest Si_N(+1), at this charge or another, in which the host had rearranged further or another defect had formed. That state wasn't taken as a start.", "In HSE06, DD-r²SCAN, HISS and r²SCAN the carrier changes its orbital on the defect between the minima. The curves keep to one orbital, so barriers beyond that change are less sure."]}, "run_times": ["HSE06 relaxation and search for lower electronic states in our DFT code, 4 runs (156 atoms): 25 to 59 s each on one H100.", "HSE06 in our DFT code: both charges' relaxations, the points of both curves, and the searches for lower electronic states (156 atoms): 298 s on one H100.", "HSE06 relaxation of the perfect supercell, and band edges in the primitive cell, in our DFT code (156 atoms): 19 s on one H200.", "HSE06 electron–phonon couplings with the band edges in our DFT code (156 atoms): 122 s on one H100.", "DD-r²SCAN in our DFT code: both charges' relaxations, the points of both curves, and the searches for lower electronic states (156 atoms): 381 s on one H100.", "DD-r²SCAN relaxation of the perfect supercell, and band edges in the primitive cell, in our DFT code (156 atoms): 17 s on one H200.", "HISS in our DFT code: both charges' relaxations, the points of both curves, and the searches for lower electronic states (156 atoms): 437 s on one H100.", "HISS relaxation of the perfect supercell, and band edges in the primitive cell, in our DFT code (156 atoms): 28 s on one H200.", "r²SCAN in our DFT code: both charges' relaxations, the points of both curves, and the searches for lower electronic states (156 atoms): 2,044 s on 32 vCPUs (AMD EPYC 9755).", "r²SCAN relaxation of the perfect supercell, and band edges in the primitive cell, in our DFT code (156 atoms): 12 s on one H200."]}